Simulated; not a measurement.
{"formula": "GaAl7N8", "space_group": "Cm", "property": "elastic stiffness", "method": {"name": "r²SCAN, from the stresses under strains of about 1% with the atoms relaxed, at 0 K", "program": "dft", "known_error": "In our tests of r²SCAN on semiconductors and insulators without moments, the bulk modulus was typically 6% from the measured one (167 crystals), and the shear modulus 4%, mostly too high (57)."}, "notes": ["The constants are the independent ones, in Voigt's notation, with x along a and y in the plane of a and b.", "The first three moduli are a polycrystal's, as Hill's means of Reuss's and Voigt's bounds, and they give the sound speeds and the Debye temperature. The hydrostatic bulk modulus is a single crystal's, in the limit of zero pressure. The minimum conductivity is Cahill's estimate of what vibrations alone would carry in the same solid fully disordered, at high temperature, and isn't the crystal's.", "An elastically stable crystal can still have unstable vibrations.", "The remaining notes are on the crystal's structure and ground state.", "The gap in r²SCAN is typically 20 to 30% too narrow, by our tests."], "structure": {"cell": {"a": 10.018, "b": 6.231, "c": 7.364, "beta": 132.88}, "sites": [["Ga", "2a", 0, 0, 0], ["Al", "2a", 0.0854, 0, 0.6667], ["Al", "2a", 0.5012, 0, 0.0005], ["Al", "2a", 0.5827, 0, 0.666], ["Al", "4b", 0.2511, 0.2502, 0.5007], ["Al", "4b", 0.3348, 0.2494, 0.1681], ["N", "2a", 0.3109, 0, 0.0007], ["N", "2a", 0.3929, 0, 0.6667], ["N", "2a", 0.8053, 0, 1], ["N", "2a", 0.8928, 0, 0.6602], ["N", "4b", 0.0613, 0.2506, 0.5007], ["N", "4b", 0.1471, 0.2547, 0.1709]], "relaxed_in": "r²SCAN", "starting_structure": "an ordered model of a disordered alloy, made by putting other elements into a structure from the Materials Project or the Crystallography Open Database and relaxing it with the learned potential PET-OMat"}, "values": {"bulk_modulus_GPa": 209, "shear_modulus_GPa": 130, "young_modulus_GPa": 323, "poisson_ratio": 0.24, "elastically_stable": true, "elastic_constants_GPa": {"C11": 391, "C12": 103, "C13": 103, "C22": 401, "C23": 138, "C33": 402, "C44": 132, "C55": 119, "C66": 119, "C15": -0.1, "C25": -0.7, "C35": 0.5, "C46": -0.8}, "density_g_per_cm3": 3.65, "hydrostatic_bulk_modulus_GPa": 209, "bulk_modulus_bounds_GPa": [209, 209], "shear_modulus_bounds_GPa": [129, 130], "universal_anisotropy_index": 0.04, "bulk_over_shear_modulus": 1.61, "young_moduli_along_x_y_z_GPa": [352, 342, 342], "linear_compressibilities_along_x_y_z_per_TPa": [1.75, 1.52, 1.52], "longitudinal_sound_speed_km_per_s": 10.2, "transverse_sound_speed_km_per_s": 5.96, "mean_sound_speed_km_per_s": 6.61, "debye_temperature_K": 898, "minimum_lattice_thermal_conductivity_W_per_m_K": 2.6}, "ground_state": {"method": "r²SCAN", "program": "dft", "energy_above_hull_meV_per_atom": 3, "magnetic_order": "none"}, "run_times": {"this_property": ["r²SCAN relaxation in a fixed cell for the elastic constants, 6 runs (16 atoms, 108 k-points): from 25 s to 56 s (both of those: 4 steps) on 4 vCPUs (Intel Xeon), summing to 4.0 min.", "r²SCAN relaxation in a fixed cell for the elastic constants, 2 runs (16 atoms, 108 k-points, 4 steps): 8 to 9 s each on 16 vCPUs (AMD EPYC).", "Together these used 21 vCPU-minutes."]}}